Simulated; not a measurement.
{"formula": "BaMg7Zn5", "space_group": "Imm2", "property": "Bader charges", "method": {"name": "r²SCAN, with Bader's analysis of the density", "program": "our DFT code", "known_error": "In our tests on over 100 crystals, our DFT code's and VASP's mean charges of an element differed by 0.01 e in the median, and by about 0.3 e at most, in perchlorates, where our DFT code's match a calculation with all the electrons."}, "notes": ["Sites are numbered by element in the order of the structure's list, and are given only where an element's atoms differ by 0.05 e or more.", "A Bader charge is not an oxidation state: in a salt it's usually smaller, and in an alloy it also counts how the atoms share the space.", "Our own script averages the atoms' charges, and gives any maximum of the density on a bond between two like atoms of a non-metal or metalloid to those atoms.", "Electrons between the atoms, as in an electride, count as an atom's unless the density has a maximum there."], "caution": "Some of these results are doubtful; see the notes after them.", "values": {"mean_charges_e": {"Ba": 0.91, "Mg": null, "Zn": -1.63}, "charges_of_unlike_sites_e": {"Zn1": -1.05, "Zn2": -1.77}, "mean_basin_volumes_Å3": {"Ba": 28.2, "Mg": 10.3, "Zn": 31.3}, "electrons_outside_the_atoms_per_formula_unit": null}, "structure": {"cell": {"a": 5.446, "b": 9.847, "c": 9.939}, "sites": [["Ba", "2a", 0, 0, 0], ["Mg", "2a", 0, 0, 0.3445], ["Mg", "2a", 0, 0, 0.6413], ["Mg", "2b", 0, 0.5, 0.2692], ["Mg", "4d", 0, 0.2854, 0.4991], ["Mg", "4d", 0, 0.3531, 0.9908], ["Zn", "2b", 0, 0.5, 0.7196], ["Zn", "8e", 0.2486, 0.2554, 0.7471]], "relaxed_in": "r²SCAN", "starting_structure": "a calculated one from the Alexandria database"}, "ground_state": {"method": "r²SCAN", "program": "our DFT code", "energy_above_hull_meV_per_atom": 34, "magnetic_order": "none"}, "notes_on_the_results": {"notes": ["The density has maxima away from the nuclei, whose 0.98 electrons per formula unit belong to no atom.", "Some are so faint that a small change of the density could remove them. Mg has +1.17 e with them and about +1.03 without, so its charge is not settled.", "The basins leave out 4% of the cell, where the density is under 0.001 electrons per bohr³ or belongs to no atom."]}, "run_times": {"this_property": ["Our DFT code, r²SCAN single point with Bader charges (13 atoms, 375 k-points): 28 s on 16 vCPUs (AMD EPYC)."]}}